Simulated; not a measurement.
{"formula": "CaGeSe2", "space_group": "Pmn2_1", "property": "phonon spectrum", "method": {"name": "harmonic phonons by finite displacements in r²SCAN+rVV10", "program": "The DFT code for the forces and phonopy 4.13 for the interpolation, with our own scripts for the force constants and sums", "known_error": "In our tests of r²SCAN on insulators without moments, the highest optical frequency at Γ, without any longitudinal shift, was typically 1.3% from the measured one (91 crystals) and the entropy at 298 K 1.2% (62), with nine in ten within about 6 and 4%, but one soft polar mode was 30% too low."}, "notes": ["The force constants are from frozen waves at 8 distinct wavevectors, on a superlattice that is at least 8 Å across.", "The LO–TO splitting is from Born charges and ε∞ found by perturbation theory with r²SCAN.", "The optical frequencies at Γ are without the shift of the longitudinal modes.", "The sums over the modes are given whether or not the crystal survives to each temperature, and leave out anharmonicity and thermal expansion.", "An instability between the calculated wavevectors could be missed, as could a weak one to a uniform strain.", "The Debye temperature is that of a Debye spectrum with the same mean frequency, and can lie far from the usual one, which rests on the sound waves.", "The dispersion's lines are in the reciprocal axes of the conventional cell, and run from Γ up to the wave that doubles the primitive cell. A point with * is interpolated, which is least sure for the lowest branches, and can make a real mode imaginary. At ζ = 0 the longitudinal modes have their shift for that direction. On a superlattice under 10 Å across, a low mode with * can be off by half or more, as one was in our test of HfVGe. Here the interpolation may well make the lowest modes too soft.", "Wavevectors q are in the reciprocal axes of the conventional cell.", "The remaining notes are on the crystal's structure and ground state.", "The gap in r²SCAN+rVV10 is typically 20 to 30% too narrow, by our tests."], "caution": "Some of these results are doubtful; see the notes after them.", "values": {"has_imaginary_modes": false, "highest_frequency_cm-1": 253, "optical_frequencies_at_gamma_cm-1": [44, 46, 54, 57, 68, 69, 75, 79, 85, 86, 116, 143, 157, 157, 165, 184, 196, 208, 210, 212, 215], "highest_longitudinal_frequency_at_gamma_cm-1": 241, "frequencies_at_zone_boundary_cm-1": {"q = (0, 1/2, 0)": [28, 28, 31, 31, 63, 63, 65, 67, 69, 77, 85, 86, 88, 133, 134, 157, 157, 168, 208, 210, 211, 214, 215, 228], "q = (0, 0, 1/2)": [55, 55, 66, 66, 84, 84, 102, 102, 134, 134, 136, 136, 147, 147, 166, 166, 171, 171, 172, 172, 201, 201, 249, 249], "q = (0, 1/2, 1/2)": [63, 63, 66, 66, 90, 90, 100, 100, 125, 125, 134, 134, 147, 147, 165, 165, 172, 172, 176, 176, 203, 203, 250, 250], "q = (1/2, 0, 1/2)": [66, 66, 73, 73, 79, 79, 96, 96, 101, 101, 113, 113, 117, 117, 123, 123, 143, 143, 175, 175, 220, 220, 225, 225], "q = (1/2, 0, 0)": [69, 69, 80, 80, 91, 91, 103, 103, 131, 131, 138, 138, 157, 157, 163, 163, 170, 170, 175, 175, 192, 192, 250, 250], "q = (1/2, 1/2, 0)": [72, 72, 91, 91, 93, 93, 101, 101, 118, 118, 138, 138, 155, 155, 163, 163, 173, 173, 176, 176, 195, 195, 250, 250], "q = (1/2, 1/2, 1/2)": [73, 73, 78, 78, 91, 91, 94, 94, 104, 104, 107, 107, 118, 118, 124, 124, 127, 127, 184, 184, 220, 220, 226, 226]}, "dispersion_cm-1": {"(ζ, 0, 0)": {"ζ = 0": [0, 0, 0, 44, 47, 54, 57, 68, 69, 75, 79, 86, 116, 143, 152, 157, 157, 165, 184, 196, 210, 212, 215, 237], "ζ = 1/8*": [22, 23, 47, 55, 56, 58, 63, 75, 80, 83, 94, 102, 110, 131, 156, 158, 161, 162, 176, 202, 209, 211, 222, 238], "ζ = 1/4*": [37, 48, 64, 69, 70, 81, 89, 92, 101, 102, 112, 117, 131, 133, 154, 157, 162, 165, 175, 200, 201, 206, 235, 244], "ζ = 3/8*": [56, 67, 71, 82, 84, 87, 101, 104, 118, 124, 128, 129, 149, 155, 156, 158, 167, 169, 182, 185, 186, 201, 244, 249], "ζ = 1/2": [69, 69, 80, 80, 91, 91, 103, 103, 131, 131, 138, 138, 157, 157, 163, 163, 170, 170, 175, 175, 192, 192, 250, 250]}, "(0, ζ, 0)": {"ζ = 0": [0, 0, 0, 44, 46, 57, 60, 69, 72, 79, 85, 86, 113, 116, 143, 157, 163, 177, 196, 208, 210, 212, 215, 234], "ζ = 1/8*": [8, 8, 19, 43, 45, 58, 61, 69, 72, 79, 85, 86, 109, 117, 143, 157, 163, 174, 200, 208, 210, 212, 215, 233], "ζ = 1/4*": [15, 15, 37, 40, 41, 60, 63, 68, 71, 81, 85, 87, 102, 121, 143, 157, 162, 169, 206, 208, 210, 213, 215, 232], "ζ = 3/8*": [22, 23, 35, 36, 53, 62, 64, 68, 70, 81, 85, 87, 92, 127, 140, 157, 159, 168, 208, 210, 210, 214, 215, 229], "ζ = 1/2": [28, 28, 31, 31, 63, 63, 65, 67, 69, 77, 85, 86, 88, 133, 134, 157, 157, 168, 208, 210, 211, 214, 215, 228]}, "(0, 0, ζ)": {"ζ = 0": [0, 0, 0, 45, 46, 54, 57, 68, 69, 75, 81, 85, 86, 116, 143, 157, 165, 173, 184, 196, 208, 210, 215, 241], "ζ = 1/8*": [19, 26, 37, 54, 57, 58, 59, 72, 77, 83, 96, 98, 102, 115, 138, 151, 165, 171, 182, 200, 205, 207, 224, 244], "ζ = 1/4*": [36, 45, 48, 56, 70, 77, 81, 85, 99, 100, 116, 121, 125, 130, 139, 142, 168, 171, 187, 196, 197, 204, 236, 249], "ζ = 3/8*": [50, 53, 60, 63, 79, 85, 94, 103, 115, 123, 131, 137, 139, 142, 154, 158, 171, 172, 182, 182, 194, 204, 243, 251], "ζ = 1/2": [55, 55, 66, 66, 84, 84, 102, 102, 134, 134, 136, 136, 147, 147, 166, 166, 171, 171, 172, 172, 201, 201, 249, 249]}}, "density_of_states": {"bin_width_cm-1": 20, "percent_of_modes": [0, 1, 6, 12, 14, 11, 13, 11, 8, 8, 7, 6, 2]}, "mean_frequency_cm-1": 133, "mean_frequency_by_element_cm-1": {"Ca": 182, "Ge": 105, "Se": 122}, "debye_temperature_of_the_mean_frequency_K": 254, "widest_gap_cm-1": 0, "zero_point_energy_meV_per_atom": 24.7, "vibrational_free_energy_meV_per_atom": {"50 K": 24, "100 K": 18, "200 K": -5, "298 K": -41, "600 K": -193, "1000 K": -454}, "vibrational_entropy_J_per_K_mol_atoms": {"50 K": 5.3, "100 K": 15.2, "200 K": 29.7, "298 K": 39.1, "600 K": 56.2, "1000 K": 68.8}, "isochoric_heat_capacity_J_per_K_mol_atoms": {"50 K": 9.9, "100 K": 18.3, "200 K": 22.9, "298 K": 24.0, "600 K": 24.7, "1000 K": 24.9}, "isochoric_specific_heat_at_298_K_J_per_g_K": 0.354, "mean_on_site_force_constant_N_per_m": {"Ca": 84, "Ge": 57, "Se": 78}, "rms_displacement_along_one_axis_at_298_K_Å": null, "rms_displacement_along_one_axis_at_0_K_Å": null, "rms_displacement_by_axis_at_298_K_Å": null}, "structure": {"cell": {"a": 4.036, "b": 11.659, "c": 4.172}, "sites": [["Ca", "2a", 0, 0.128, 0], ["Ge", "2a", 0, 0.6216, 0.0272], ["Se", "2a", 0, 0.3819, 0.9362], ["Se", "2a", 0, 0.8717, 0.0017]], "relaxed_in": "r²SCAN+rVV10", "starting_structure": "a calculated one from the Open Quantum Materials Database"}, "ground_state": {"method": "r²SCAN+rVV10", "program": "dft", "energy_above_hull_meV_per_atom": 63, "magnetic_order": "none"}, "notes_on_the_results": {"notes": ["No mode is imaginary at the wavevectors that were calculated. Between them the interpolation dips to 22i cm⁻¹ in a few modes, which is probably its own error. Calculated directly at q = (1/6, 1/2, 0), where it gave 22i, the lowest mode is 36 cm⁻¹.", "The zone's boundary is listed only where a wave doubles the cell. The softest mode there has 57% of its kinetic energy on Se and 41% on Ge, and moves the atoms mostly along a.", "The spectrum has no gap wider than 6 cm⁻¹.", "The displacements are unsettled and may be far off, and the sums at 50 to 200 K are less sure than the rest, since they rest on the longest waves, which the interpolation makes too soft.", "The remaining notes are on the crystal's structure and ground state.", "Another structure of this formula, one from Alexandria in space group Pm, lies 27 meV per atom below the crystal."]}, "run_times": {"this_property": ["r²SCAN+rVV10 single point, 18 runs (8 atoms): from 26 s to 43 s (both of those: 128 k-points) on 4 vCPUs (Intel Xeon), summing to 10 min.", "r²SCAN+rVV10 single point, 55 runs: from 14 s (16 atoms, 64 k-points) to 87 s (48 atoms, 20 k-points) on 16 vCPUs (Intel Xeon), summing to 26 min.", "r²SCAN DFPT permittivity and Born charges with their ground state (8 atoms, 120 k-points, 360-point k-mesh for the density and further k-points of its own for the field's response): 3.1 min on 16 vCPUs (Intel Xeon).", "phonopy, phonon spectrum and thermal properties from given force constants (8 atoms): 3 s on 4 vCPUs (Intel Xeon).", "phonopy, phonon density of states from given force constants (8 atoms): 2 s on 4 vCPUs (Intel Xeon).", "phonopy, phonon dispersion from given force constants (8 atoms): 2 s on 4 vCPUs (Intel Xeon).", "Together these used 8.6 vCPU-hours."]}}